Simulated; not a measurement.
{"formula": "RbLi2AcI6", "space_group": "R-3", "property": "electric field gradients and quadrupole couplings", "method": {"name": "r²SCAN+rVV10", "program": "dft", "known_error": "In our tests on 74 crystals, 83 quadrupole couplings of various elements lay typically 10% from the measured ones, and within 25% four times in five, though small ones can be far off."}, "notes": ["The gradients are for atoms at rest. Vzz is the tensor's principal value of largest size. A coupling is the size of eQVzz/h, for the isotope's tabulated quadrupole moment Q (Stone, IAEA, INDC(NDS)-0833, 2021).", "Spin–orbit coupling is left out, which can move the gradients at and beside I. In our tests it moved some heavy elements' by next to nothing, and Bi's in Bi₂Se₃ by over half.", "We haven't compared a gradient at Ac with measurement, so the known error doesn't cover it.", "The remaining notes are on the crystal's structure and ground state.", "The gap of a halide in r²SCAN+rVV10 is typically 25 to 35% too narrow, by our tests.", "With spin–orbit coupling a gap in r²SCAN+rVV10 is usually too narrow, so it needn't be nearer the real one than the gap without."], "values": {"sites": {"Rb": {"Vzz_1e21_V_per_m2": -2.43, "asymmetry": 0.0, "isotope": "87Rb", "quadrupole_coupling_size_MHz": 7.83, "highest_NQR_line_MHz": 3.92}, "Li": {"Vzz_1e21_V_per_m2": 0.0}, "Ac": {"Vzz_1e21_V_per_m2": 6.25, "asymmetry": 0.0}, "I": {"Vzz_1e21_V_per_m2": 4.47, "asymmetry": 0.45, "Vzz_axis": "at 70° to its shortest bond (to Li)", "isotope": "127I", "quadrupole_coupling_size_MHz": 74.4, "highest_NQR_line_MHz": 21.5}}}, "structure": {"cell": {"a": 7.725, "c": 26.045}, "sites": [["Rb", "3a", 0, 0, 0], ["Li", "6c", 0, 0, 0.1683], ["Ac", "3b", 0, 0, 0.5], ["I", "18f", 0.0053, 0.3571, 0.4325]], "relaxed_in": "r²SCAN+rVV10", "starting_structure": "a calculated one from the Alexandria database"}, "ground_state": {"method": "r²SCAN+rVV10", "program": "dft", "energy_above_hull_meV_per_atom": 74, "magnetic_order": "none"}, "notes_on_the_results": {"notes": ["By Löwdin's projections, I's p orbital along the axis of Vzz holds 1.79 electrons, and the two across it 1.85 each on average. These counts move charge from anions to cations, so they compare only between sites with like neighbours, and to about 0.03 electron. In our tests an imbalance of under 0.2 electron followed the gradient poorly.", "At Li, Vzz is under 0.005 in size, and is counted as zero."]}, "run_times": {"this_property": ["r²SCAN+rVV10 single point with electric field gradients (10 atoms, 100 k-points): 86 s on 4 vCPUs (Intel Xeon).", "r²SCAN+rVV10 single point (10 atoms, 100 k-points): 84 s on 4 vCPUs (Intel Xeon).", "Together these used 11 vCPU-minutes."]}}